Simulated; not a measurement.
{"formula": "Y6TeO12", "space_group": "R-3", "property": "point defect", "of": {"defect": "interstitial H"}, "method": {"name": "HSE06 supercell at one k-point, with the atoms held where r²SCAN left them after a search in PBEsol, and corrected for its size", "program": "VASP 6.6.1, with our DFT code for the band gap and the permittivities, and pydefect 0.10.1 for the correction", "known_error": "This sort of defect wasn't checked systematically, but donors' levels deeper than 0.1 eV were 0.3 eV from measured ones on average, and anion vacancies' 0.5 eV."}, "notes": ["Charges from +1 to −1 were calculated, in a supercell of 76 atoms whose images lie 9.8 Å apart. There, at one mean-value k-point, away from Γ, VASP relaxed twelve defect structures with PBEsol, and then, with r²SCAN, the best at each charge that the defect held. A relaxation stops, often at its first step in the second functional, once it is predicted to gain under 4 meV more in the first or 8 meV in the second, and that gain is counted. One that runs out of steps may have up to 50 meV left. The size correction (after Kumagai and Oba) uses a static permittivity of 13.5 to 14.3 by axis.", "VASP then ran HSE06 on three of the defect's structures and on the perfect cell, with the atoms held. Those are the states that were stable in r²SCAN or might become so, and the hybrid hasn't tested any other charge. The valence-band top is the perfect cell's highest level, moved by r²SCAN's step from its k-point to the true top, and the gap of 4.7 eV is HSE06's by our DFT code. These values leave out spin–orbit coupling, which hardly changes the ground state's gap.", "Only its likeliest places were calculated, so a lower one may have been missed. Only the nearest neighbours are listed, so longer bonds may be left out.", "The remaining notes are on the crystal's structure and ground state.", "The gap in r²SCAN is typically 20 to 30% too narrow, by our tests."], "caution": "Some of these results are doubtful; see the notes after them.", "values": {"host_band_gap_eV": 4.75, "stable_charges": null, "transition_levels": [{"charges": "+1/-1", "above_valence_band_eV": null, "below_conduction_band_eV": null}]}, "structure": {"cell": {"a": 9.784, "c": 9.333}, "sites": [["Y", "18f", 0.0415, 0.2532, 0.6441], ["Te", "3a", 0, 0, 0], ["O", "18f", 0.0318, 0.2241, 0.4011], ["O", "18f", 0.0408, 0.185, 0.8888]], "relaxed_in": "r²SCAN", "starting_structure": "a calculated one from the Materials Project"}, "ground_state": {"method": "r²SCAN", "program": "our DFT code", "energy_above_hull_meV_per_atom": 0, "magnetic_order": "none"}, "notes_on_the_results": {"notes": ["As the Fermi level rises through the gap, the defect's charge seems to go from +1 to −1. (+1/−1) isn't settled: at a charge of 0, the search for a trapped electron found only one that has at most a quarter of its orbital on any one atom, and whose depth this method can't give. Such a carrier can still be a small polaron that one atom shares with its neighbours. By r²SCAN or r²SCAN+rVV10, with the self-interaction taken out, most that we examined had over two thirds of their orbital on seven atoms. Whatever that state's energy, the charges +1 and −1 cross 3.40 eV above the valence-band top and 1.35 eV below the conduction-band bottom, so the donor level is at least that deep. The charge of −1 may not be stable at all, since the state at a charge of 0 may lie lower.", "Counting from the valence-band top, the study from r²SCAN's energies, in the same gap, has (+1/−1) unsettled at 3.47 eV.", "At a charge of +1, it has 1 O at 1.00 Å. At a charge of −1, it has 1 O at 0.99 Å.", "In r²SCAN the lowest state at a charge of −1 came from the proton's own structure, and lies 0.02 eV below the best from the other starting structures. From +1 to that state the H stays bonded to O, and one Te–O bond lengthens from 1.96 to 2.31 Å.", "HSE06 often makes so wide a gap too narrow, by a few tenths of an eV or, in the widest, by over 2 eV, so levels may lie further from one edge or both than is given, and one just inside the true gap may be missed."]}, "run_times": {"this_property": ["Our DFT code, r²SCAN single point (19 atoms, 54 k-points): 10 s on 4 vCPUs (AMD EPYC).", "Our DFT code, HSE06 single point with band energies (19 atoms, 3×3×3 k-mesh, bands at 1 k-point): 40 s on 16 vCPUs (AMD EPYC).", "Our DFT code, r²SCAN single point with band energies (19 atoms, 100 k-points, bands at 4 k-points): 16 s on 4 vCPUs (AMD EPYC).", "Our DFT code, r²SCAN DFPT Γ-point phonons, permittivity and Born charges with their ground state (19 atoms, 54 k-points, further k-points of its own for the field's response): 41 s on 16 vCPUs (AMD EPYC).", "pydefect, finite-size charge corrections, 24 runs: 2 to 4 s each on 4 vCPUs (AMD EPYC), summing to 64 s.", "Its runs, timed or not, include those on the perfect crystal, and the semilocal search for the defect's structures."]}}